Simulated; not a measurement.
{"material": "amorphous C₈₁H₁₉ at 2.206 g/cm³", "nominal_atomic_percent": {"C": 81.0, "H": 19.0}, "how_its_cells_were_made": "Learned potentials (NEPs) cooled 6 melts of about 116 atoms (starting temperature 4000 K) at 35 to 560 K/ps, at the stated density. Of several coolings of each, the amorphous one of lowest energy was annealed by the learned potential PET-MAD. The amorphous ones were 6 from NEP89. VASP, in r²SCAN+rVV10 without spin, then relaxed each glass's atoms at 0 K. Springs hindered gas molecules from forming while it was hot. The density is an input. So fast a quench leaves far more dangling bonds than a real film has, and the composition may really crystallise or unmix.", "cell": "Number 5 of 6. One cell's values scatter about the glass's.", "atoms_in_the_cell": {"C": 94, "H": 22}, "structure": {"method": "A learned potential's quench, last relaxed in r²SCAN+rVV10 by our DFT code.", "cubic_cell_side_angstrom": 9.534, "positions_angstrom": {"C": [[7.93, 5.53, 8.52], [8.93, 5.67, 7.53], [3.59, 6.08, 1.3], [5.97, 5.87, 0.96], [5.77, 9.14, 5.75], [6.0, 2.76, 0.34], [1.63, 5.27, 6.68], [8.75, 1.6, 6.43], [6.01, 8.93, 3.29], [0.79, 8.49, 6.82], [7.77, 8.55, 7.13], [1.25, 8.6, 1.46], [6.6, 5.48, 8.16], [5.94, 5.55, 6.94], [4.42, 5.99, 8.62], [2.39, 6.57, 6.04], [2.66, 5.8, 2.33], [4.69, 9.28, 0.22], [5.87, 0.21, 2.23], [9.16, 4.25, 3.27], [5.06, 6.93, 2.97], [1.78, 0.29, 8.87], [2.56, 4.14, 6.98], [7.48, 7.1, 2.28], [0.18, 7.66, 1.34], [4.07, 2.76, 5.47], [9.08, 7.92, 6.8], [6.99, 8.7, 8.28], [5.64, 5.6, 9.19], [1.58, 2.18, 1.25], [2.24, 8.75, 0.31], [7.2, 2.12, 8.14], [8.78, 6.54, 6.33], [7.48, 2.96, 2.04], [9.01, 9.23, 2.79], [5.8, 2.83, 3.77], [8.72, 6.17, 5.05], [8.44, 3.12, 3.11], [4.78, 2.26, 7.74], [0.06, 1.21, 7.52], [2.39, 3.53, 1.17], [3.37, 6.36, 9.46], [8.22, 2.3, 9.14], [3.81, 3.21, 1.74], [3.56, 9.12, 0.92], [2.77, 6.48, 3.51], [8.27, 5.49, 0.37], [2.07, 3.92, 4.76], [7.31, 6.04, 1.33], [2.41, 7.43, 9.0], [3.86, 8.55, 4.47], [5.99, 9.39, 0.82], [0.91, 0.16, 7.63], [2.89, 3.44, 5.79], [2.82, 3.7, 8.24], [9.49, 1.92, 8.78], [9.51, 4.95, 0.69], [9.27, 4.8, 4.71], [2.36, 3.77, 3.46], [8.69, 7.93, 2.19], [0.38, 4.91, 2.15], [5.9, 2.35, 8.57], [5.06, 2.38, 6.41], [7.45, 1.95, 6.83], [5.19, 9.1, 4.52], [5.16, 3.06, 1.41], [3.87, 6.31, 6.04], [6.35, 7.54, 3.02], [2.81, 8.89, 5.45], [6.79, 2.43, 4.67], [6.41, 2.21, 5.97], [2.04, 8.02, 6.18], [7.14, 9.1, 0.07], [1.81, 6.31, 4.64], [2.51, 1.51, 8.66], [4.63, 5.91, 7.2], [1.18, 4.99, 5.16], [1.85, 4.51, 2.27], [0.65, 5.27, 7.83], [7.42, 2.74, 0.72], [0.92, 4.78, 9.17], [1.25, 1.49, 2.34], [4.45, 2.82, 4.12], [4.9, 6.18, 1.8], [7.11, 8.82, 5.92], [2.16, 4.16, 9.38], [3.43, 2.38, 8.28], [6.12, 3.08, 2.48], [3.85, 7.42, 3.62], [1.24, 1.67, 9.44], [8.12, 2.36, 4.29], [0.63, 0.19, 2.25], [3.56, 3.18, 3.12], [9.1, 1.83, 5.13]], "H": [[8.81, 4.09, 5.39], [1.01, 7.03, 4.44], [1.87, 8.15, 2.27], [0.23, 6.88, 0.62], [8.11, 9.32, 0.48], [1.43, 7.07, 8.72], [0.59, 1.7, 4.81], [7.7, 8.72, 5.02], [8.66, 6.92, 4.28], [5.2, 1.04, 2.4], [4.6, 9.27, 8.67], [4.12, 5.6, 5.24], [5.95, 8.54, 8.02], [2.62, 0.42, 5.57], [1.45, 1.89, 3.32], [8.37, 0.24, 3.45], [2.88, 7.79, 8.09], [3.6, 9.13, 2.0], [0.38, 5.98, 2.41], [5.11, 9.23, 6.6], [6.36, 5.45, 5.95], [4.39, 7.2, 5.74]]}}, "density": {"method": "It's an input.", "g_per_cm3": 2.21}, "pressure": {"method": "The static pressure at that density, in r²SCAN+rVV10 by our DFT code.", "known_error": "It was within 1.5 GPa of VASP's in 19 films. It depends on the quench, and isn't a prediction of a deposited film's stress.", "caution": "Some of these results are doubtful; see the notes after them.", "gpa": 10.2, "notes_on_the_results": {"caution": ["At this density the quenched network is strongly compressed, so the values below aren't those of a film that is free of stress."]}}, "thermal_conductivity": {"method": "Calculated by the harmonic theory of Allen and Feldman, in r²SCAN+rVV10 without spin, by our plane-wave PAW DFT code. That relaxed the cell's atoms again at its volume, to 0.003 eV/Å, and found its force constants by perturbation theory, at 500 eV and the k-point (¼, ¼, ¼). They were interpolated to 4×4×4 wavevectors. The long-ranged forces of the Born charges are left out in this cell, and the levels there are smeared by 0.05 eV. A mode's diffusivity sums its couplings to the others by the heat flux, and we gave that sum's delta function a Gaussian's standard deviation of 2.6 meV, which is four spacings of the lower half of the modes. The modes have Bose–Einstein statistics, and the structure is frozen at every temperature. Anharmonicity, the long free paths of sound waves, any electrons' heat and a film's interfaces are left out.", "known_error": "It failed its check, and can read far too low. For 17 films of silicon nitride, silicon and carbon at room temperature, it gave a median 0.7 of the measured value, and 0.4 to 1.0 for eight in ten. It told them apart no better than one constant does. Hydrogenated silicon came out at a third of the measured value, and a bulk diamond-like carbon at under a tenth. Three carbon films read 0.8 to 1.5 at room temperature, and 0.4 to 0.9 at 100 K.", "cautions": ["Some of these results are doubtful; see the notes after them."], "at_300_k_w_per_m_k": 1.66, "along_x_y_and_z_at_300_k_w_per_m_k": [1.92, 0.818, 2.23], "by_temperature_w_per_m_k": {"100 K": 0.459, "150 K": 0.795, "200 K": 1.12, "250 K": 1.41, "300 K": 1.66, "400 K": 2.04, "500 K": 2.3, "600 K": 2.48}, "notes_on_the_results": {"cautions": ["In this cell, halving or doubling the Gaussian changes the value at 100 K by 15%.", "Its response to a field was very uneven, or off by over 10% by the program's estimate, so it was run again without the field."]}}, "run_times": ["r²SCAN+rVV10 relaxation, perturbation theory with a field and Allen–Feldman sums in our DFT code (116 atoms): 525 s on 16 vCPUs (AMD EPYC).", "r²SCAN+rVV10 relaxation, perturbation theory and Allen–Feldman sums in our DFT code (116 atoms): 268 s on 16 vCPUs (AMD EPYC)."]}